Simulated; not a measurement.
{"formula": "Zn2V2O7", "space_group": "C2/c", "property": "point defect", "of": {"defect": "F on O's site", "site": ["O", "8f", 0.2169, 0.4163, 0.1143]}, "method": {"name": "r²SCAN supercell at one k-point, searched from several starting structures in PBEsol, corrected for its size, and set against HSE06's band edges", "program": "VASP 6.6.1, with our DFT code for the band edges and the permittivity, and pydefect 0.10.1 for the correction", "known_error": "Twenty donors' levels were 0.15 eV from measured ones on average, but the seven deeper than 0.1 eV were 0.4 off and the worst 1.4; formation energies were 0.5 eV off for Schottky and Frenkel pairs, nearly all in halides, and a like calculation of neutral oxygen vacancies was 0.8 eV off."}, "notes": ["The remaining notes are on the crystal's structure and ground state.", "In our tests on thirteen oxides of pentavalent V, the gap in r²SCAN was from 13% narrower than the measured one to 30% wider, and more often wider."], "caution": "Some of these results are doubtful; see the notes after them.", "structure": {"cell": {"a": 7.47, "b": 8.262, "c": 10.1, "beta": 111.62}, "sites": [["Zn", "8f", 0.1773, 0.0744, 0.4791], ["V", "8f", 0.2436, 0.255, 0.7936], ["O", "4e", 0, 0.6879, 0.25], ["O", "8f", 0.1108, 0.096, 0.105], ["O", "8f", 0.2156, 0.2703, 0.3618], ["O", "8f", 0.2169, 0.4163, 0.1143]], "relaxed_in": "r²SCAN", "starting_structure": "a calculated one from the Materials Project"}, "values": {"host_band_gap_eV": 4.04, "stable_charges": [1, 0], "transition_levels": [{"charges": "+1/0", "above_valence_band_eV": 2.66, "below_conduction_band_eV": 1.38}], "formation_energy_with_fermi_level_at_valence_band_top_eV": {"+1": -2.03, "0": 0.62, "-1": 5.61}, "formation_energy_with_fermi_level_in_mid_gap_eV": -0.02, "growth_for_these_energies": {"favours_the_defect": "most", "chemical_potentials_from_elements_at_0_K_eV": {"F": -3.37, "O": -2.25}, "in_equilibrium_with": ["solid Zn₃V₂O₈ from the Materials Project", "solid ZnF₂ from the Materials Project", "solid V₆O₁₁F from the Materials Project"]}, "unpaired_electrons": {"+1": 0, "0": 1}, "capture_of_a_carrier": {"charge_before": 0, "captures": "hole", "zero_phonon_line_eV": 2.66, "relaxation_energy_eV": 0.75, "mean_phonon_energy_meV": 87, "huang_rhys_factor": 8.6, "classical_barrier_to_nonradiative_capture_eV": 1.21, "emission_peak_if_radiative_eV": 1.91, "emission_width_at_300_K_eV": 0.62}}, "ground_state": {"method": "r²SCAN", "program": "our DFT code", "energy_above_hull_meV_per_atom": 0, "magnetic_order": "none"}, "notes_on_the_results": {"notes": ["Charges from +1 to −1 were calculated, in a supercell of 88 atoms whose images lie 10.1 Å apart. There, at one mean-value k-point, away from Γ, VASP relaxed ten defect structures with PBEsol, and then, with r²SCAN, the best at each charge that the defect held. A relaxation stops, often at its first step in the second functional, once it is predicted to gain under 4 meV more in the first or 8 meV in the second, and that gain is counted. One that runs out of steps may have up to 50 meV left. The size correction (after Kumagai and Oba) uses a static permittivity of 8.7 to 10.6 by axis. Of three sites it is on the one that is lowest at a charge of +1, by 0.03 and 0.08 eV in PBEsol. Its other charges were started only there, and on another site its levels may differ. Of the four sites that O has, only three were calculated.", "Aligned by the mean electrostatic potential, HSE06's valence-band top lies 0.78 eV below r²SCAN's, and its conduction-band bottom 0.50 eV above r²SCAN's, whose gap is 2.76 eV with the supercell's settings. Unless it is said below, a deep level stays put while those edges move, so its depth changes by that edge's shift.", "At a charge of +1, it has 1 V at 1.80 Å and 1 Zn at 2.11 Å, where O had 1 V at 1.66 Å and 1 Zn at 1.94 Å. At a charge of 0, with one unpaired electron and 73% of the atoms' spin on one V, it has 1 V at 1.87 Å and 1 Zn at 2.03 Å, where O had 1 V at 1.66 Å and 1 Zn at 1.94 Å.", "At a charge of 0 the defect can capture a hole from the valence-band top, which frees 2.66 eV. The atoms then move, by 1.7 amu^½ Å in mass-weighted distance, and give 0.75 eV to phonons, so the emission peaks at 1.91 eV. Of that relaxation, 0.24 eV is the correction for the cell's size, mostly for the ions' polarisation beyond it. The motion and its forces are only those within the cell. By the forces that set off that motion, the phonons' mean energy is 87 meV, and so the Huang–Rhys factor is 8.6. That makes the band 0.60 eV wide at half its height in the cold, and 0.62 eV at 300 K. The two states' parabolas cross 1.2 eV up, which is the classical barrier to capture without light. Any error in HSE06's gap passes into these energies. Stiff modes rule the phonons' mean energy, so the Huang–Rhys factor is a lower bound. In our tests in GaN, this method's emission peaks were 0.15 to 0.9 eV too low.", "At a charge of −1 the extra electrons spread widely from each of the search's usual starting structures that settled in PBEsol, whose conduction band lies too low. So four distorted starting structures were relaxed again at a k-point where that band lies 0.12 eV higher. None gave a settled structure with those electrons localised in the gap. A DX centre isn't ruled out.", "F₂ and O₂ are taken as no richer than at 1000 K and 1 bar, and all else is at 0 K. With the Fermi level less than 2.03 eV above the valence-band top its energy is below zero, so it would form until it had pushed the Fermi level back.", "At a charge of −1, where it isn't stable, the last carriers may be the band's own, which only so small a cell holds near the defect. Only the nearest neighbours are listed, so longer bonds may be left out. In such a compound of V, HSE06's gap may be too wide as well as too narrow, and the levels' depths err with it. The edges' error also passes into the formation energies of charged states, and of those with a shallow or localised carrier."]}, "run_times": {"this_property": ["Our DFT code, r²SCAN single point (22 atoms, 30 k-points): 11 s on 4 vCPUs (AMD EPYC).", "Our DFT code, HSE06 single point with band energies (22 atoms, 30 k-points, bands at 2 k-points): 1.9 min on 16 vCPUs (AMD EPYC).", "Our DFT code, r²SCAN single point with band energies (22 atoms, 75 k-points, bands at 4 k-points): 13 s on 4 vCPUs (AMD EPYC).", "Our DFT code, r²SCAN DFPT Γ-point phonons, permittivity and Born charges with their ground state (22 atoms, 48 k-points, further k-points of its own for the field's response): 45 s on 16 vCPUs (AMD EPYC).", "pydefect, finite-size charge corrections, 12 runs: 2 to 3 s each on 4 vCPUs, summing to 26 s.", "Its runs, timed or not, include those on the perfect crystal, and any on an element, but not those behind its hull of competing phases."]}}